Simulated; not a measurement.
{"formula": "ZnIrSbO6", "space_group": "P4_2nm", "property": "refractive index and optical absorption", "method": {"name": "r²SCAN by independent particles, moved to HSE06's gap, without excitons, local fields, phonons or spin–orbit coupling", "program": "dft", "known_error": "We have no test on magnets, and in our tests on 54 other crystals with direct gaps over 1.2 eV, it missed the refractive index measured below the gap by 3% on average."}, "notes": ["Spin–orbit coupling, which is left out, may change the gap and this spectrum.", "The onsets share the error of HSE06's gap. In our one test on a magnet of a 4d or 5d metal HSE06's gap was about 2 eV wider than the measured one, and in 44 magnetic insulators of 3d metals it missed by 0.7 eV on average.", "The remaining notes are on the crystal's structure and ground state.", "The magnetic orders were compared without spin–orbit coupling, which is strong on Ir, and can change which is lowest.", "r²SCAN can choose the wrong magnetic order, or give one to a crystal that really has none."], "caution": "Some of these results are doubtful; see the notes after them.", "values": {"refractive_index_at_long_wavelengths": 2.57, "electronic_permittivity": 6.6, "refractive_index_at_589_nm": 3.62, "refractive_index_at_589_nm_by_polarisation": {"across c": 3.61, "along c": 3.63}, "birefringence_at_long_wavelengths": 0.11, "birefringence_at_589_nm": 0.017, "abbe_number": null, "onset_of_direct_absorption_at_1_per_μm_eV": 1.9, "onset_above_band_gap_eV": 0.14, "onset_of_direct_absorption_at_10_per_μm_eV": 2.1, "direct_absorption_at_589_nm_per_μm": 10, "efficiency_of_an_ideal_solar_cell_0.5_μm_thick_by_direct_absorption_percent": 23.0}, "structure": {"cell": {"a": 4.602, "c": 9.385}, "sites": [["Zn", "2a", 0, 0, 0], ["Ir", "2a", 0, 0, 0.3345], ["Sb", "2a", 0, 0, 0.6676], ["O", "4c", 0.1888, 0.1888, 0.4966], ["O", "4c", 0.195, 0.195, 0.1711], ["O", "4c", 0.2034, 0.2034, 0.8286]], "relaxed_in": "r²SCAN", "starting_structure": "a calculated one from the Alexandria database"}, "ground_state": {"method": "r²SCAN", "program": "dft", "energy_above_hull_meV_per_atom": 34, "magnetic_order": "antiferromagnetic"}, "notes_on_the_results": {"notes": ["Every transition is moved up by 1.18 eV, which makes the least direct gap 1.85 eV, as in HSE06. The band gap in HSE06 is 1.77 eV, and without phonons nothing is absorbed between the two.", "The transition across r²SCAN's least direct gap is forbidden or nearly so: its Kane energy 2|p|²/m is under 0.01 eV. No transition at that point up to 3.0 eV higher has a mean Kane energy of 1 eV.", "The polarisations' onsets lie close together: their spread, from where one reaches 1 per μm to where all do, is 0.01 eV.", "Up to 9 eV, the mean ε₂, smoothed, has peaks of 4.9 at 2.4 eV, 7.2 at 3.9 eV and 4.6 at 6.9 eV.", "Light of 589 nm lies above the direct gap, so the index there is the real part of a complex one, which we haven't tested and which can change fast with the wavelength. The mean index doesn't rise from 656 nm to 486, where it is 3.08 and 2.46, so it has no Abbe number.", "Sunlight (AM1.5G) offers 20.6 mA/cm² above the band gap of 1.77 eV, of which a film 500 nm thick on a mirror, with no reflection at its front, absorbs 17.1 by direct transitions. With only the radiative loss of a perfect absorber with that gap, a film's efficiency would be 23.0%. That is as uncertain as the absorption near the edge.", "The shift exceeds the gap that it corrects, so the strength of the absorption near the edge is uncertain. Where that absorption is strong, the index is uncertain too, even at long wavelengths. In a magnet one shift for all transitions is crude, and those within an ion's own shell, which colour many such crystals, are missing. If p, d or f levels of Ir and Sb form a band edge, spin–orbit coupling mixes them, which can brighten a weak or forbidden transition, though not one that parity forbids.", "HSE06 can hold up moments and open a false gap in a compound of a 4d or 5d metal that is really a metal, as many ruthenates and molybdates are.", "The remaining notes are on the crystal's structure and ground state.", "Without a U, the gap in r²SCAN of a compound with moments on an open d shell can be several times too narrow.", "By the formula's charges, its Ir has four 5d electrons, and in an octahedron spin–orbit coupling usually leaves such an ion with no moment (J = 0). So the real crystal may well have no moments on Ir, and no order of them. In our tests K₂OsBr₆ and Ba₂YIrO₆ kept their moments even with the coupling, though both are really non-magnetic (Warzanowski et al., doi:10.1103/PhysRevB.108.125120, 2023; and Hammerath et al., arXiv:1707.06027, 2017)."]}, "run_times": {"this_property": ["HSE06 single point with band energies (36 atoms, 32 k-points, bands at 6 k-points, spin-polarised): 2.3 min on 32 vCPUs (AMD EPYC).", "r²SCAN single point with independent-particle optics, 2 runs (36 atoms, 100 k-points, spin-polarised): 46 s (1 k-point for the optics, 64 empty bands) and 17 min (113 empty bands) on 16 vCPUs (AMD EPYC).", "Together these used 5.8 vCPU-hours."]}}